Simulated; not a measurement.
{"step": "NiCl2* + H* → NiCl* + HCl*", "face": "NiSi(010)", "about": "Part of a network of reactions for the thermal atomic layer deposition of NiSi on itself. The slab was cut from the crystal at rev-vdW-DF2's lattice (a = 5.156, b = 3.364, c = 5.600 Å), and is 6.7 Å thick, with its lowest 40% of atoms held and Ni and Si outermost. In rev-vdW-DF2 its surface energy is 16% above that of the lowest face that was tried, (111), at chemical potentials midway between those of the film's equilibria with its two neighbouring solids. In rev-vdW-DF2's tests of this slab with Cl, CO and an adatom, a finer k-mesh than the energies' moved an energy of adsorption by up to 0.01 eV (0.9%), a wider cell (where the site was the same) by 0.05 eV (3.9%), and more held layers by 0.03 eV (2.3%), where the percentages are of those energies' mean size. Large adsorbates in the wide cell also shift the top atoms sideways, by up to 0.5 Å, which those tests don't cover. ", "method": "Plane-wave PAW DFT in our DFT code. rev-vdW-DF2 made the structures and vibrations, from starts that learned potentials proposed, and r²SCAN+rVV10, optB88-vdW and RPBE are single points on those structures. optB88-vdW is close kin to rev-vdW-DF2, so their agreement shows little, and RPBE has no dispersion, so it binds large fragments too weakly. A star marks what is adsorbed. Each fragment is alone in its cell on a clean face, where a film that grows is crowded and rough. Energies are electronic, with no zero-point energy unless they say so. The slab is Ni40Si40, with its lowest 32 atoms held, in a cell of 1.16 nm² by 22.5 Å, with a dipole correction. Its k-mesh is 2×2 shifted for structures and 3×3 shifted for energies, which are extrapolated from a Gaussian smearing of 0.2 eV. Each energy had a search for lower electronic states. rev-vdW-DF2's also tested for a magnet, and the other methods have spin only where it found one. Wavenumbers are with the slab held still, so by the reduced mass the stretch of a bond to one of its atoms is too low, by up to about half where that atom is much the lighter. Reactants and products are each at their lowest found, and apart, from runs that aren't among those timed here. For a metal complex that any cycle doses, a whole silane, H2, O2, O3 and N2O, that is only among the forms in which it lands from the gas. Atoms count as bonded within 1.22 times the sum of their covalent radii plus 0.1 Å, and hollows of different stacking aren't told apart.", "search": "The learned potential PET-MAD began 36 scans and 80 guesses with the bonds half made, and refined the lowest, which it also tried at 24 other places. Another learned potential climbed from 32 copies of the lowest tops. DFT tried 2 of the lowest paths, and a lower one may exist. Moves between sites and conformers are taken to be faster than the step. One calculator jumped between all these structures, which is the likely cause of any warning on its trajectory's energy.", "known_errors": ["Against 15 barriers of small molecules on Ru, Rh, Ir and NiAl, derived from measurements (three are those of functionals that match molecular beams, one of them RPBE), the mean absolute error was 0.41 eV (46% of the mean size) in rev-vdW-DF2, 0.50 (55%) in r²SCAN+rVV10, 0.35 (39%) in optB88-vdW and 0.16 (18%) in RPBE. On average rev-vdW-DF2 put the 7 from the gas 0.56 eV (77%) too low, the 5 splittings on the surface 0.29 eV (31%) too low and the 3 recombinations 0.28 eV (22%) too high. In rev-vdW-DF2, 29 differences between them of over 0.2 eV (0.87 on average) were 58% off, and 86% had the right sign. So rev-vdW-DF2 missed our pass mark (0.2 eV and 25%, with differences under 50% off and 85% right in sign). RPBE met it. Trends between faces are barely tested. No measured case had a halogen, a precursor or a large ligand, or was on Mo or a silicide.", "In all 26 whole reactions that were checked against tabulated enthalpies (of metal halides, carbonyls and RuO₄), all four methods put the way from the gaseous precursor to the film too far uphill, by a mean 1.6 to 1.9 eV a molecule (47% to 57% of the mean size). Their spread doesn't show this error, and how it's shared among the steps is unknown.", "A random 162 steps were searched again on PET-MAD alone, about three times as hard and from another seed. In rev-vdW-DF2 its top was over 0.1 eV lower (about 14% of a typical barrier) in 24, and that much higher in 11. Only 10 of the lower ones were converged saddles that lead to the products, and those were at most 0.5 eV lower.", "As a test of the program alone, VASP made r²SCAN+rVV10 single points on the same structures for 1099 steps of smaller fragments without spin. Its barriers differed from our DFT code's by a mean 0.004 eV (0.6% of their mean size), and by at most 0.03."], "outcome": "The top is a saddle that was converged on DFT's forces, with a negative curvature along its mode. DFT relaxations from its two sides gave the structures before and after it. Those could stop at 0.05 eV/Å, so either may be a shelf and no true minimum.", "top_above_the_reactants_eV": {"rev-vdW-DF2": 1.25, "r²SCAN+rVV10": 1.41, "optB88-vdW": 1.3, "RPBE": 1.11, "range": "0.30 eV, 24% of their mean size (0.16 eV without RPBE)"}, "reaction_energy_eV": {"rev-vdW-DF2": 1.03, "r²SCAN+rVV10": 1.21, "optB88-vdW": 1.01, "RPBE": 0.93, "range": "0.28 eV, 27% of their mean size (0.20 eV without RPBE)", "signs": "agree"}, "rates": {"about": "By transition-state theory, at kT/h over the highest in free energy of the top and the two sides, with no tunnelling, diffusion or count of equivalent paths. Where two fragments meet, a constant is per site, and is to be multiplied by both coverages. The adsorbate's atoms vibrate harmonically on a rigid slab, with imaginary modes and those under 50 cm⁻¹ raised to that, which understates the entropy of what is loosely bound.", "°C": [200, 300, 400], "forward": {"rev-vdW-DF2_zero_point_change_to_the_top_eV": -0.1, "rev-vdW-DF2_prefactor_over_the_top_at_300_°C_per_s": "1.8e+13", "log10_rate_constant_per_s": {"rev-vdW-DF2": [0.9, 3.1, 4.7], "r²SCAN+rVV10": [-0.7, 1.8, 3.5], "optB88-vdW": [0.4, 2.7, 4.3], "RPBE": [2.5, 4.4, 5.8], "range": [3.2, 2.6, 2.3], "range_without_RPBE": [1.6, 1.3, 1.2]}}, "backward": {"rev-vdW-DF2_zero_point_change_to_the_top_eV": -0.08, "rev-vdW-DF2_prefactor_over_the_top_at_300_°C_per_s": "8.5e+11", "log10_rate_constant_per_s": {"rev-vdW-DF2": [10.4, 10.7, 10.9], "r²SCAN+rVV10": [10.6, 10.8, 11.0], "optB88-vdW": [9.6, 10.0, 10.3], "RPBE": [10.9, 11.0, 11.2], "range": [1.3, 1.0, 0.9], "range_without_RPBE": [1.0, 0.8, 0.7]}}}, "in_rev-vdW-DF2": {"apart": {"NiCl2*": "Ni to 4 Ni and 3 Si; Cl to 1 Si; Cl to 2 Ni", "H*": "H to 1 Si", "NiCl*": "Ni to 3 Ni and 3 Si; Cl to 1 Ni", "HCl*": "no bond to the slab"}, "along_the_path": {"before": {"eV_against_the_top_on_the_structures_mesh": -0.94, "parting_Ni1–Cl3_Å": 2.31, "forming_Cl3–H4_Å": 3.21, "bonded": "Ni to 4 Ni and 4 Si; Cl to 1 Si; Cl to 2 Ni; H to 2 Ni"}, "top": {"eV_against_the_top_on_the_structures_mesh": 0.0, "parting_Ni1–Cl3_Å": 3.84, "forming_Cl3–H4_Å": 1.53, "bonded": "Ni to 4 Ni and 4 Si; Cl to 1 Si; Cl to 1 Ni; H to 1 Ni"}, "after": {"eV_against_the_top_on_the_structures_mesh": -0.04, "parting_Ni1–Cl3_Å": 4.13, "forming_Cl3–H4_Å": 1.32, "bonded": "Ni to 4 Ni and 4 Si; Cl to 1 Si"}}, "at_the_top": {"bonds_to_the_slab_Å": {"Ni1–Si(s)": [2.22, 2.24, 2.29, 2.69], "Ni1–Ni(s)": [2.53, 2.53, 2.63, 2.77], "Cl2–Si(s)": [2.25], "Cl3–Ni(s)": [2.41], "H4–Ni(s)": [1.77]}, "own_bonds_Å": {"Ni1–Cl2": 2.35, "Cl3–H4": 1.53}, "bader_charge_e": -1.08, "bader_charges_e": {"Ni1": -0.2, "Cl2": -0.63, "Cl3": -0.37, "H4": 0.12}, "work_function_eV": {"clean": 5.01, "with_it": 5.29}, "d_band_centre_of_the_bonded_atoms_when_clean_eV": -2.02, "largest_move_of_a_slab_atom_Å": 0.85, "wavenumbers_cm-1": "203i 54 65 86 120 167 187 191 278 313 421 1009", "structure_Å": "Ni1 0.00 0.00 0.39; Cl2 1.45 -0.62 2.13; Cl3 -2.53 -1.72 2.71; H4 -2.54 -2.59 1.45; Si(s) -1.18 0.06 -1.49; Ni(s) 1.30 1.24 -1.54; Ni(s) 0.74 -1.29 -1.66; Si(s) 2.24 -0.32 0.05; Si(s) -0.21 2.19 -0.03; Si(s) -0.34 -2.62 -0.15; Ni(s) -2.40 1.32 -0.09; Ni(s) -2.21 -1.22 0.37"}}, "notes_on_the_results": {"doubts": ["The top moves an atom of the slab by 0.85 Å, so it doesn't simply lie on the face as that was cut."]}, "run_times": ["a search for a fragment's poses with the learned potential PET-MAD (83 atoms): 988 s on 16 vCPUs (Intel Xeon).", "a search for a step's saddles with the learned potential PET-MAD (84 atoms): 2,340 s on 16 vCPUs (AMD EPYC).", "rev-vdW-DF2 search for a saddle and its ends in our DFT code, with the learned potential PET-MAD choosing the steps (84 atoms): 764 s on 16 vCPUs (AMD EPYC).", "rev-vdW-DF2 relaxation of a slab in our DFT code (80 atoms): 40 s on 16 vCPUs (Intel Xeon).", "rev-vdW-DF2 single point on a slab in our DFT code, with a search for lower electronic states, 3 runs (80 to 84 atoms): 25 to 303 s each on 16 vCPUs (AMD EPYC, Intel Xeon).", "r²SCAN+rVV10 single point on a slab in our DFT code, with a search for lower electronic states, 2 runs (80 to 84 atoms): 243 to 400 s each on 16 vCPUs (Intel Xeon).", "optB88-vdW single point on a slab in our DFT code, with a search for lower electronic states, 2 runs (80 to 84 atoms): 48 to 74 s each on 16 vCPUs (Intel Xeon).", "RPBE single point on a slab in our DFT code, with a search for lower electronic states, 2 runs (80 to 84 atoms): 28 to 37 s each on 16 vCPUs (AMD EPYC).", "searches for saddles and their ends with a learned potential, and not DFT (84 atoms): 44 s on one shared H100.", "rev-vdW-DF2 force constants of an adsorbate by finite differences in our DFT code (84 atoms): 870 s on 16 vCPUs (Intel Xeon)."]}